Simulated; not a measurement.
{"fragment": "CoCp(CO)2", "formula": "CoC7H5O2", "covered_by": "Co*, 32 in the cell, or 20.5 a nm²", "abbreviations": {"Cp": "cyclopentadienyl, C5H5"}, "face": "CoSi(100)", "about": "Part of a network of reactions for the thermal atomic layer deposition of CoSi on itself. The slab was cut from the crystal at rev-vdW-DF2's lattice (a = 4.419 Å), and is 7.5 Å thick, with its lowest 50% of atoms held and Co and Si outermost. In rev-vdW-DF2 it had the lowest surface energy, by only 1 to 3%, of 29 endings of 6 low-index faces that aren't polar, each in its smallest cell, at chemical potentials midway between those of the film's equilibria with its two neighbouring solids. In rev-vdW-DF2's tests of this slab with Cl, CO and an adatom, a finer k-mesh than the energies' moved an energy of adsorption by up to 0.008 eV (0.5%), a wider cell (where the site was the same) by 0.005 eV (0.3%), and more held layers by 0.01 eV (0.7%), where the percentages are of those energies' mean size. The clean slab has no moment in rev-vdW-DF2, but r²SCAN+rVV10 has a magnetic state that is 20 meV an atom lower, which isn't used.", "method": "Plane-wave PAW DFT in our DFT code. rev-vdW-DF2 made the structures and vibrations, from starts that learned potentials proposed, and r²SCAN+rVV10, optB88-vdW and RPBE are single points on those structures. optB88-vdW is close kin to rev-vdW-DF2, so their agreement shows little. RPBE has no dispersion, so it binds large fragments too weakly, to the slab and to each other. A star marks what is adsorbed. Energies are electronic, with no zero-point energy unless they say so. PET-MAD ran with D3 dispersion. The slab is Co64Si64, with its lowest 64 atoms held, in a cell of 1.56 nm² by 25 Å, with a dipole correction. Its k-mesh is 2×2 shifted for structures and 2×2 shifted for energies, which are extrapolated from a Gaussian smearing of 0.2 eV. Each energy had a search for lower electronic states. rev-vdW-DF2's also tested for a magnet, and the other methods have spin only where it found one. In a bond or a structure the slab's atoms are marked (s) and the layer's (l), and z is from the slab's highest atom under the layer alone. Atoms count as bonded within 1.22 times the sum of their covalent radii plus 0.1 Å, and hollows of different stacking aren't told apart. Wavenumbers are with the slab held still, so by the reduced mass the stretch of a bond to one of its atoms is too low, by up to about half where that atom is much the lighter. The layer is held still too, so the stretch of a heavy atom's bond to one of its light atoms can be several times too low. The layer serves as the surface. Its atoms stay near their places in the lowest arrangement found in which all touch the slab, and none of the slab's moves by over about 1.8 Å. Each energy is taken against that layer alone. Whatever the equation names is added to the whole layer. Whether such a layer would form, or last at a process's temperature, isn't tested here.", "the_layer_alone_in_rev-vdW-DF2": {"copies_by_their_bonds": {"Co to 1 Co and 1 Si": 16, "Co to 2 Co and 3 Si": 8, "Co to 3 Co and 2 Si": 8}, "contacts_of_bonding_length_between_copies": {"Co–Co": 96}}, "known_errors": ["Against 9 binding energies of H, O and small molecules on Ru, Rh and Ir, derived from measurements, the mean absolute error was 0.33 eV (29% of the mean size) in rev-vdW-DF2, 0.49 (43%) in r²SCAN+rVV10, 0.33 (29%) in optB88-vdW and 0.29 (25%) in RPBE. In rev-vdW-DF2, all of them were too strong. RPBE's error is mostly that of NH₃ and two alkanes, which it binds too weakly or not at all. In rev-vdW-DF2, 7 differences between them of over 0.2 eV (0.61 on average) were 25% off, and 100% had the right sign. So rev-vdW-DF2 missed our pass mark (0.2 eV and 25%, with differences under 50% off and 85% right in sign). Trends between faces are barely tested. No measured case had a halogen, a precursor or a large ligand, or was on Mo or a compound.", "In all 26 whole reactions that were checked against tabulated enthalpies (of metal halides, carbonyls and RuO₄), all four methods put the way from the gaseous precursor to the film too far uphill, by a mean 1.6 to 1.9 eV a molecule (47% to 57% of the mean size). Their spread doesn't show this error, and how it's shared among the steps is unknown.", "That check is of clean faces. Among spectators only two values were checked, water's binding among O on Ru and CO's barrier to burning among O on Rh (with 0.44 of a layer, against the measured 0.5), and the mean absolute error was 0.18 eV (20% of the mean size) in rev-vdW-DF2, 0.33 (37%) in r²SCAN+rVV10, 0.18 (21%) in optB88-vdW and 0.27 (30%) in RPBE. These are too few for a pass.", "A lower arrangement may exist. A fragment that is no step's reactant has seldom had such a start.", "Of 161 random states and tops on covered faces, a search twice as long from another seed found one lower by over 0.1 eV for 29 (18%), by 1.12 eV at most, and only a higher one for 25. It found one for 1 of the 2 that had none.", "In 14 random cases with no spin in the narrower cells, VASP's r²SCAN+rVV10 gave the saddles' heights over their two ends within 0.008 eV of this program's on average (1.0% of their mean size), and 0.04 eV at worst."], "search": "The learned potential PET-MAD relaxed 112 starts, and then 96 changes to the lowest. The starts brought the free molecule down onto the layer, and as that could bond its centre to the surface, 72 more were docked. Another learned potential relaxed the lowest again, with more starts. DFT relaxed 4 of the proposed structures.", "reaction": "CoCp(CO)2(g) → CoCp(CO)2*", "its_energy_eV": {"covered": {"rev-vdW-DF2": -3.33, "optB88-vdW": -3.09, "RPBE": -0.75, "signs": "agree"}, "clean": {"rev-vdW-DF2": -2.22, "r²SCAN+rVV10": -2.5, "optB88-vdW": -2.27, "RPBE": -0.79}}, "rise_from_the_clean_face_eV": {"rev-vdW-DF2": -1.1, "optB88-vdW": -0.83, "RPBE": 0.03, "range": "1.13 eV, 173% of their mean size (0.27 eV without RPBE)", "signs": "too near zero to tell"}, "in_rev-vdW-DF2": {"bonded": "Co to 5 Co; C to 1 Co (×3); C to 2 Co (×2); C to 3 Co; O to 1 Co", "bonded_on_the_clean_face": "Co to 1 Co and 1 Si; C to 1 Co", "bonds_to_the_slab_Å": {"Co1–Co(l)": [2.35, 2.46, 2.55, 2.58, 2.59], "C2–Co(l)": [2.02], "C4–Co(l)": [2.0, 2.23], "C6–Co(l)": [2.1, 2.21], "C8–Co(l)": [2.04], "C10–Co(l)": [2.25], "C14–Co(l)": [1.95, 1.97, 2.15], "O15–Co(l)": [2.09]}, "own_bonds_Å": {"C2–C4": 1.48, "C4–C6": 1.5, "C6–C8": 1.48, "Co1–C10": 2.24, "C2–C10": 1.46, "C8–C10": 1.47, "Co1–C12": 1.75, "C12–O13": 1.16, "Co1–C14": 1.9, "C14–O15": 1.24}, "bader_charge_e": -1.24, "bader_charges_e": {"Co1": 0.41, "C2": -0.14, "C4": -0.2, "C6": -0.23, "C8": -0.17, "C10": -0.17, "C12": 0.85, "O13": -1.12, "C14": 0.36, "O15": -1.07}, "work_function_eV": {"the_layer_alone": 5.01, "with_it": 4.75}, "moment_of_the_cell_μB": {"the_layer_alone": 54.99, "with_it": 51.45}, "wavenumbers_cm-1": "55 72 99 121 141 145 152 173 185 229 281 307 314 372 378 392 402 464 501 530 549 717 724 763 768 828 868 889 908 936 969 982 1019 1147 1162 1231 1268 1297 1449 1939 2599 2770 3069 3071 3091", "structure_Å": "Co1 0.00 0.00 3.34; C2 2.28 2.47 3.78; H3 3.30 2.42 4.15; C4 1.67 3.76 3.39; H5 2.13 4.70 3.85; C6 0.19 3.61 3.58; H7 -0.38 4.48 3.97; C8 -0.05 2.27 4.17; H9 -0.90 2.10 4.84; C10 1.24 1.59 4.32; H11 1.48 0.95 5.16; C12 0.60 -1.29 4.37; O13 0.96 -2.09 5.13; C14 -1.85 -0.44 3.27; O15 -2.79 -0.56 4.08; Co(l) -1.79 0.44 1.53; Co(l) -0.54 2.21 2.18; Co(l) -1.06 -1.89 2.18; Co(l) 0.47 -0.46 1.09; Co(l) 1.99 1.21 2.22; Co(l) 1.27 3.58 1.44; Co(l) 2.72 5.26 2.10; Co(l) -1.24 4.50 2.14; Co(l) -3.65 -0.94 2.21"}, "notes": ["CoCp(CO)2* is bound differently on the clean face (Co to 1 Co and 1 Si; C to 1 Co), so the two faces' values are of unlike states."], "doubts": ["Some of these results are doubtful; see the notes after them."], "notes_on_the_results": {"doubts": ["CoCp(CO)2* has a moment, but r²SCAN+rVV10 would make the whole slab a magnet. So that method ran without spin, and its energy includes rev-vdW-DF2's change with spin, of -5.40 eV.", "CoCp(CO)2* has a moment in RPBE that differs from rev-vdW-DF2's by over 2 μB, so that energy may include the slab's own magnetism.", "CoCp(CO)2* has a pose 0.51 eV lower in rev-vdW-DF2 that counts as broken, though its Co–C distance is only 2.57 Å, so its energy depends on where a bond is taken to end.", "CoCp(CO)2* has a ring that lies on the surface, and holds its Co by only one carbon, so it's well on the way to splitting.", "In rev-vdW-DF2 3 of 4 starts of CoCp(CO)2* didn't stay as they were. The lowest of those became CoCp(CO)* + CO*, 0.51 eV below the given state, which may be short-lived.", "On PET-MAD 47 of 112 starts of CoCp(CO)2* broke up, so it may split as it lands. Its state is only the lowest that stayed whole.", "The layer alone has a moment, but r²SCAN+rVV10 would make the whole slab a magnet. So that method ran without spin, and its energy includes rev-vdW-DF2's change with spin, of -6.51 eV."]}, "run_times": ["a search for a fragment's layers with the learned potential PET-MAD (165 atoms): 9,446 s on 16 vCPUs (AMD EPYC).", "anneals by molecular dynamics, and relaxations with a learned potential, and not DFT (160 atoms): 124 s on one shared H100.", "relaxations with a learned potential, and not DFT, 2 runs (160 to 175 atoms): 2 to 50 s each on one shared H100.", "rev-vdW-DF2 relaxation of a slab in our DFT code, 8 runs (160 to 175 atoms): 483 to 5,884 s each on 16 vCPUs (AMD EPYC, Intel Xeon).", "rev-vdW-DF2 single point on a slab in our DFT code, with a search for lower electronic states, 6 runs (160 to 175 atoms): 61 to 1,034 s each on 16 vCPUs (AMD EPYC, Intel Xeon).", "a search for a fragment's poses with the learned potential PET-MAD (175 atoms): 3,687 s on 16 vCPUs (AMD EPYC).", "r²SCAN+rVV10 single point on a slab in our DFT code, with a search for lower electronic states, 2 runs (160 to 175 atoms): 289 to 341 s each on 16 vCPUs (AMD EPYC).", "optB88-vdW single point on a slab in our DFT code, with a search for lower electronic states, 2 runs (160 to 175 atoms): 1,031 to 1,304 s each on 16 vCPUs (AMD EPYC).", "RPBE single point on a slab in our DFT code, with a search for lower electronic states, 2 runs (160 to 175 atoms): 1,962 to 3,371 s each on 16 vCPUs (Intel Xeon).", "rev-vdW-DF2 force constants of an adsorbate by finite differences in our DFT code, 3 runs (175 atoms): 2,211 to 5,325 s each on 16 vCPUs (AMD EPYC, Intel Xeon)."]}